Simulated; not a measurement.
{"material": "amorphous Si₅₈P₁₆Ti₁₅B₁₁ oxide", "nominal_atomic_percent": {"B": 3.64, "O": 66.94, "P": 5.29, "Si": 19.17, "Ti": 4.96}, "how_its_cells_were_made": "The learned potential PET-MAD-S 1.6 cooled 6 melts of about 99 atoms (starting temperature 4300 to 4500 K) at 120 K/ps, with its pressure corrected to DFT's, to 45% of their starting temperature, and then to 300 K in a few ps. VASP, in r²SCAN+rVV10 without spin, then relaxed each glass's atoms and volume at 0 K. Springs kept the hot anions from pairing. So fast a quench leaves more disorder than a real glass has, and the composition may really crystallise or unmix.", "caution": "Some of these results are doubtful; see the notes after them.", "cells": 6, "density": {"method": "The volume that VASP's r²SCAN+rVV10 gave after the learned potential's quench.", "known_error": "It was 4% from the measured density (root mean square) in 45 oxide glasses and dense films.", "caution": "Some of these results are doubtful; see the notes after them.", "g_per_cm3": 2.36, "notes_on_the_results": {"caution": ["In cells 3 and 5, 7.5 to 7.7% of the volume lies over 2.2 Å from any atom, where another cell of this glass has 1%. Such holes can put the density, the conductivity and the dielectric constants far under a dense film's."]}}, "thermal_conductivity": {"method": "Calculated by the harmonic theory of Allen and Feldman, in r²SCAN+rVV10 without spin, by our plane-wave PAW DFT code. That relaxed each cell's atoms again at its volume, to 0.003 eV/Å, and found its force constants by perturbation theory, at 500 eV and Γ. They were interpolated to 4×4×4 wavevectors, with the long-ranged forces of the Born charges. A mode's diffusivity sums its couplings to the others by the heat flux, and we gave that sum's delta function a Gaussian's standard deviation of 1.5 meV, which is four spacings of the lower half of the modes. The modes have Bose–Einstein statistics, and the structure is frozen at every temperature. Anharmonicity, the long free paths of sound waves, any electrons' heat and a film's interfaces are left out.", "known_error": "It usually reads low, and it failed its check on films. For about 55 bulk oxide glasses at room temperature, it gave a median 0.8 of the measured value, and 0.65 to 1.1 for eight in ten. About a quarter of those were measured as diffusivities, which we multiplied by our own heat capacities. For 19 oxide and nitride films the median was 0.8 too, but that range was 0.5 to 1.6, and it predicted the changes between one laboratory's films no better than assuming none. In–Zn and In–Ga–Zn oxides read 0.45 to 0.75, and no oxide of Hf or Zr could be checked. Other temperatures are nearly unchecked, and the cold values can be much lower still, as Si₃N₄'s was at 100 K.", "numerical_tests": "In tests on three to fourteen oxide cells each, other k-points, a higher cutoff or HSE06 moved the value at 300 K by under 2%. Twice the atoms moved Al₂O₃'s by 2%, and SiO₂'s by −1 ± 8%. VASP's force constants, with our own sum, agreed within 3% in two cells.", "cautions": ["Some of these results are doubtful; see the notes after them."], "at_300_k_w_per_m_k": 0.79, "its_standard_error_over_the_cells": 0.03, "by_cell_at_300_k_w_per_m_k": {"1": 0.918, "2": 0.752, "3": 0.687, "4": 0.794, "5": 0.757, "6": 0.833}, "thermal_diffusivity_at_300_k_mm2_per_s": 0.458, "by_temperature_w_per_m_k": {"100 K": 0.413, "150 K": 0.56, "200 K": 0.661, "250 K": 0.734, "300 K": 0.79, "400 K": 0.869, "500 K": 0.919, "600 K": 0.953}, "notes_on_the_results": {"cautions": ["In cells 3 and 6, some interpolated modes away from Γ are imaginary, and are left out."]}}, "minimum_thermal_conductivity": {"method": "Cahill and Pohl's formula, for comparison, with the speeds of sound from Voigt's averages of VASP's r²SCAN+rVV10 elastic constants. For those a learned potential proposed how the ions follow a strain.", "known_error": "For about 75 oxides and nitrides, the value at 300 K was a median 1.0 times the measured one, and 0.7 to 1.6 for eight in ten. Such cells' Young's moduli average about a fifth under the measured ones, so the speeds are probably a tenth low.", "longitudinal_and_transverse_speeds_km_per_s": [5.18, 3.05], "at_300_k_w_per_m_k": 0.95, "at_high_temperature_w_per_m_k": 1.1}, "thermodynamics": {"method": "Our harmonic sums over the same r²SCAN+rVV10 modes of our DFT code, at constant volume.", "known_error": "They weren't checked against measurements. They leave out anharmonicity, expansion, the glass transition and the configurational entropy.", "heat_capacity_j_per_g_k": {"100 K": 0.272, "150 K": 0.418, "200 K": 0.54, "250 K": 0.642, "300 K": 0.729, "400 K": 0.861, "500 K": 0.952, "600 K": 1.02}, "vibrational_entropy_at_300_k_j_per_k_and_mole_of_atoms": 14.8, "zero_point_energy_mev_per_atom": 104.0}, "vibrations": {"method": "Our sums over the same harmonic r²SCAN+rVV10 modes and Allen–Feldman diffusivities of our DFT code, with the cells pooled. A participation ratio is 1 where all atoms share a mode's energy equally.", "known_error": "They weren't checked against measurements. In four cells of various glasses, VASP's wavenumbers agreed within about 5 cm⁻¹ (root mean square). So small a cell describes the lowest band poorly, and overstates a localised mode's participation ratio.", "columns": ["per cent of the modes", "their mean diffusivity in mm²/s", "per cent of the conductivity at 300 K", "their mean participation ratio at Γ", "per cent of the infrared intensity at Γ, by the Born charges of every cell"], "by_wavenumber_per_cm": {"0 to 100": [7.1, 0.83, 21.1, 0.5, 0.1], "100 to 200": [11.8, 0.662, 27.4, 0.49, 0.3], "200 to 300": [12.1, 0.517, 20.3, 0.45, 1.5], "300 to 400": [12.5, 0.368, 13.4, 0.44, 4.8], "400 to 500": [10.8, 0.277, 7.5, 0.41, 8.8], "500 to 600": [6.2, 0.241, 3.2, 0.37, 3.6], "600 to 700": [6.1, 0.223, 2.4, 0.28, 3.4], "700 to 800": [6.0, 0.228, 1.8, 0.28, 5.1], "800 to 900": [4.7, 0.131, 0.7, 0.17, 6.9], "900 to 1000": [4.8, 0.121, 0.5, 0.12, 17.9], "1000 to 1100": [6.7, 0.198, 0.8, 0.19, 23.8], "1100 to 1200": [6.4, 0.254, 0.7, 0.2, 11.2], "1200 to 1300": [2.3, 0.207, 0.2, 0.09, 4.9], "1300 to 1400": [1.8, 0.105, 0.0, 0.05, 5.0], "1400 to 1500": [0.8, 0.107, 0.0, 0.04, 2.3]}}, "dielectric_response": {"method": "Perturbation theory in r²SCAN+rVV10 by our DFT code, on a shifted 2×2×2 mesh, with the ions' part from the harmonic modes at Γ. One soft mode can dominate that part in a cell, so these are medians over every cell.", "known_error": "These weren't themselves checked against measurements. In 356 oxide cells both constants were a median 2% above those of a method in VASP, whose static constant erred by about 25% against measured oxides. That one was 1.6 to 1.8 times too high for five of nine films with much La or Zr, and only 0.4 to 0.6 of the four highest measured constants, those of Nb₂O₅, SrTa₂O₆, LaLuO₃ and a bismuth borate.", "electronic_dielectric_constant": 2.41, "static_dielectric_constant": 4.84, "mean_born_charges_e": {"B": 2.27, "O": -1.69, "P": 3.64, "Si": 3.42, "Ti": 4.06}}, "notes_on_the_results": {"caution": ["In these cells, as last relaxed in r²SCAN+rVV10 by our DFT code, boron has only two neighbours within 2 Å at 1 of 22 sites. The learned potential's fast quench often leaves such atoms, which a real glass needn't have. In r²SCAN+rVV10, cells with them typically have a harmonic mode at 1,800 to 2,100 cm⁻¹, which cells without them lack."]}, "run_times": ["r²SCAN+rVV10 relaxation, perturbation theory with a field and Allen–Feldman sums in our DFT code, 6 runs (97 to 103 atoms): 450 to 490 s each on 16 vCPUs (AMD EPYC)."]}